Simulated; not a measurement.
{"formula": "La2GaAl3", "space_group": "Fmmm", "property": "orbital make-up of the electronic states", "method": {"name": "r²SCAN, with Löwdin's projections of the states", "program": "our DFT code", "known_error": "In our tests on 61 crystals, our DFT code and VASP agreed within 0.05 eV on a centre and 1 point on a share nine times in ten, but another choice of orbitals often changes a share by 10 to 60% of itself, and typically moves a centre by 0.1 eV, or by 0.3 for an early metal's d and 0.7 for a metal's p."}, "notes": ["Our DFT code projects the states on free atoms' orbitals, made orthogonal by Löwdin's method, and our own script averages over energy, so counts and shares are approximate.", "A shell's centre is the mean energy of the middle 80% of its filled states, over all its element's atoms, and its marks are the means around their 10% and 90% points. Its count includes its share of the bonds, so a formally empty shell has one too.", "Energies are from the Fermi level, and states are counted down to −12 eV, or −17 for La 5d, Ga 4s, Ga 4p and Al 3p. A shell may have gaps between its marks, so its centre is a mean and needn't be a level. Weight in a distant band can pull a mark far out, and the centre too.", "Densities of states are of both spins, and are converged to about 5%, except beside narrow peaks and in dips. Those at the Fermi level are averaged over about 0.1 eV, so beside a steep edge they take in its tail.", "The rest of the states lies in shells that aren't named, such as most elements' outer s, or in no orbital, as between the atoms. Most metals' empty p shells aren't projected on, so their neighbours' counts and shares take in part of that weight.", "The d shell of La is wide enough to take in part of the neighbours' states, so its weight in the filled states and at the Fermi level can be too high.", "The f shell of La is empty in the free atom, so its count is mixed in from other states, and its weight in the filled states and at the Fermi level depends much on the projection."], "structure": {"cell": {"a": 8.823, "b": 8.995, "c": 15.268}, "sites": [["La", "8f", 0.25, 0.25, 0.25], ["La", "8h", 0, 0.2484, 0], ["Ga", "8i", 0, 0, 0.1669], ["Al", "8i", 0, 0, 0.3317], ["Al", "16n", 0.2481, 0, 0.0843]], "relaxed_in": "r²SCAN", "starting_structure": "a calculated one from the Alexandria database"}, "values": {"filled_shells": {"La 5d": {"electrons_per_atom": 2.1, "centre_eV": -1.51, "lower_mark_eV": -5.6, "upper_mark_eV": -0.2}, "La 4f": {"electrons_per_atom": 0.1, "centre_eV": -1.34, "lower_mark_eV": -4.2, "upper_mark_eV": -0.2}, "Ga 4s": {"electrons_per_atom": 1.0, "centre_eV": -6.59, "lower_mark_eV": -7.7, "upper_mark_eV": -3.5}, "Ga 4p": {"electrons_per_atom": 2.4, "centre_eV": -2.03, "lower_mark_eV": -5.6, "upper_mark_eV": -0.5}, "Al 3p": {"electrons_per_atom": 2.2, "centre_eV": -2.02, "lower_mark_eV": -6.0, "upper_mark_eV": -0.4}}, "states_at_the_fermi_level_per_eV_per_atom": 0.52, "mean_states_per_eV_per_atom_in_ranges_from_the_fermi_level": {"−1.5 to 0 eV": 0.81, "−0.3 to 0 eV": 0.57, "0 to 0.3 eV": 0.49, "0 to 1.5 eV": 0.41}, "shares_at_the_fermi_level_percent": {"La 5d": 61, "Al 3p": 24, "Ga 4p": 7, "La 4f": 4, "the rest": 4}, "states_at_the_fermi_level_per_eV_per_atom_of_its_element": {"La 5d": 0.95, "La 4f": 0.057, "Ga 4s": 0.01, "Ga 4p": 0.21, "Al 3p": 0.25}}, "ground_state": {"method": "r²SCAN", "program": "our DFT code", "energy_above_hull_meV_per_atom": 16, "magnetic_order": "none"}, "notes_on_the_results": {"notes": ["Within 1.5 eV of the Fermi level the density of states, per eV and atom and averaged over about 0.1 eV, is highest (1.34) at −0.60 eV. It stays above half of that from −1.08 to −0.23 eV. Within 1.5 eV of the Fermi level it is lowest (0.16) at +0.95 eV."]}, "run_times": {"this_property": ["Our DFT code, r²SCAN single point with density of states (12 atoms, 6×6×6 k-mesh, 11×11×11 k-mesh for the density of states): 28 s on 16 vCPUs (AMD EPYC)."]}}